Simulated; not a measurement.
{"fragment": "Ru(cymene)(chd)", "formula": "RuC16H22", "covered_by": "H*, 16 in the cell, or 10.1 a nm²", "abbreviations": {"cymene": "p-cymene, C10H14", "chd": "1,3-cyclohexadiene, C6H8"}, "face": "Ru(0001)", "about": "Part of a network of reactions for the thermal atomic layer deposition of Ru on itself. The slab was cut from the crystal at rev-vdW-DF2's lattice (a = 2.711, c = 4.276 Å), and is 6.4 Å thick, with its lowest 50% of atoms held. In rev-vdW-DF2's tests of this slab with Cl, CO and an adatom, a finer k-mesh than the energies' moved an energy of adsorption by up to 0.01 eV (0.5%), a wider cell (where the site was the same) by 0.01 eV (0.6%), and more held layers by 0.07 eV (3.3%), where the percentages are of those energies' mean size.", "method": "Plane-wave PAW DFT in our DFT code. rev-vdW-DF2 made the structures and vibrations, from starts that learned potentials proposed, and r²SCAN+rVV10, optB88-vdW and RPBE are single points on those structures. optB88-vdW is close kin to rev-vdW-DF2, so their agreement shows little. RPBE has no dispersion, so it binds large fragments too weakly, to the slab and to each other. A star marks what is adsorbed. Energies are electronic, with no zero-point energy unless they say so. PET-MAD ran with D3 dispersion. The slab is Ru100, with its lowest 50 atoms held, in a cell of 1.59 nm² by 27.5 Å, with a dipole correction. Its k-mesh is 2×2 shifted for structures and 3×3 shifted for energies, which are extrapolated from a Gaussian smearing of 0.2 eV. Each energy had a search for lower electronic states. rev-vdW-DF2's also tested for a magnet, and the other methods have spin only where it found one. In a bond or a structure the slab's atoms are marked (s) and the layer's (l), and z is from the slab's highest atom under the layer alone. Atoms count as bonded within 1.22 times the sum of their covalent radii plus 0.1 Å, and hollows of different stacking aren't told apart. Wavenumbers are with the slab held still, so by the reduced mass the stretch of a bond to one of its atoms is too low, by up to about half where that atom is much the lighter. The layer is held still too, so the stretch of a heavy atom's bond to one of its light atoms can be several times too low. The layer's copies are spectators, and whatever the equation names is added to them. Every structure has that same count, which stay whole on the slab but are arranged anew, and its energy is taken against the layer alone, as its own search arranged it, which needn't be the lowest way. What is added can squeeze the spectators into the rest of a small cell, which can cost more than on a wide face at this coverage. Only a metal atom that is added, bare or in a complex, may bond to spectators, and not if one of its ligands is their like. Any other bond to one counts as another species, and so as another step. Whether such a layer would form, or last at a process's temperature, isn't tested here.", "the_layer_alone_in_rev-vdW-DF2": {"copies_by_their_bonds": {"H to 3 Ru": 16}}, "known_errors": ["Against 9 binding energies of H, O and small molecules on Ru, Rh and Ir, derived from measurements, the mean absolute error was 0.33 eV (29% of the mean size) in rev-vdW-DF2, 0.49 (43%) in r²SCAN+rVV10, 0.33 (29%) in optB88-vdW and 0.29 (25%) in RPBE. In rev-vdW-DF2, all of them were too strong. RPBE's error is mostly that of NH₃ and two alkanes, which it binds too weakly or not at all. In rev-vdW-DF2, 7 differences between them of over 0.2 eV (0.61 on average) were 25% off, and 100% had the right sign. So rev-vdW-DF2 missed our pass mark (0.2 eV and 25%, with differences under 50% off and 85% right in sign). Trends between faces are barely tested. No measured case had a halogen, a precursor or a large ligand, or was on Mo or a compound.", "In all 26 whole reactions that were checked against tabulated enthalpies (of metal halides, carbonyls and RuO₄), all four methods put the way from the gaseous precursor to the film too far uphill, by a mean 1.6 to 1.9 eV a molecule (47% to 57% of the mean size). Their spread doesn't show this error, and how it's shared among the steps is unknown.", "That check is of clean faces. Among spectators only two values were checked, water's binding among O on Ru and CO's barrier to burning among O on Rh (with 0.44 of a layer, against the measured 0.5), and the mean absolute error was 0.18 eV (20% of the mean size) in rev-vdW-DF2, 0.33 (37%) in r²SCAN+rVV10, 0.18 (21%) in optB88-vdW and 0.27 (30%) in RPBE. These are too few for a pass.", "A lower arrangement may exist. A fragment that is no step's reactant has seldom had such a start.", "Of 161 random states and tops on covered faces, a search twice as long from another seed found one lower by over 0.1 eV for 29 (18%), by 1.12 eV at most, and only a higher one for 25. It found one for 1 of the 2 that had none.", "In 14 random cases with no spin in the narrower cells, VASP's r²SCAN+rVV10 gave the saddles' heights over their two ends within 0.008 eV of this program's on average (1.0% of their mean size), and 0.04 eV at worst."], "search": "The learned potential PET-MAD relaxed 56 starts, and then 48 changes to the lowest. The starts brought the free molecule down onto the layer or into a hole in it, or took its poses from the clean face, so a lower form may lie behind a barrier. Another learned potential relaxed the lowest again. DFT relaxed 7 of the proposed structures. The given state is from one that was taken from the path of a step.", "reaction": "Ru(cymene)(chd)(g) → Ru(cymene)(chd)*", "its_energy_eV": {"covered": {"rev-vdW-DF2": -1.41, "r²SCAN+rVV10": -1.88, "optB88-vdW": -1.4, "RPBE": 1.5, "range": "3.38 eV, 218% of their mean size (0.48 eV without RPBE)", "signs": "differ, but only by RPBE's"}, "clean": {"rev-vdW-DF2": -1.84, "r²SCAN+rVV10": -2.34, "optB88-vdW": -1.76, "RPBE": 1.03}}, "rise_from_the_clean_face_eV": {"rev-vdW-DF2": 0.43, "r²SCAN+rVV10": 0.46, "optB88-vdW": 0.36, "RPBE": 0.47, "range": "0.11 eV, 26% of their mean size (0.10 eV without RPBE)", "signs": "agree"}, "in_rev-vdW-DF2": {"bonded": "C to 1 Ru (×3); H to 1 Ru", "bonded_on_the_clean_face": "C to 1 Ru (×3); H to 1 Ru", "bonds_to_the_slab_Å": {"C6–Ru(s)": [2.35], "C9–Ru(s)": [2.32], "H13–Ru(s)": [1.93], "C22–Ru(s)": [2.32]}, "own_bonds_Å": {"Ru1–C6": 2.3, "C2–C6": 1.52, "Ru1–C7": 2.29, "C6–C7": 1.46, "Ru1–C9": 2.31, "C7–C9": 1.46, "Ru1–C11": 2.13, "C9–C11": 1.47, "C11–C12": 1.51, "C12–H13": 1.15, "C12–C14": 1.53, "C12–C18": 1.53, "Ru1–C22": 2.31, "C11–C22": 1.47, "Ru1–C24": 2.28, "C6–C24": 1.46, "C22–C24": 1.46, "Ru1–C26": 2.14, "Ru1–C28": 2.14, "C26–C28": 1.43, "Ru1–C30": 2.15, "C28–C30": 1.44, "C30–C32": 1.52, "C32–C35": 1.54, "Ru1–C38": 2.15, "C26–C38": 1.43, "C35–C38": 1.52}, "bader_charge_e": 0.0, "bader_charges_e": {"Ru1": 0.65, "C2": 0.03, "C6": -0.14, "C7": -0.15, "C9": -0.17, "C11": -0.07, "C12": 0.06, "C14": 0.02, "C18": 0.02, "C22": -0.17, "C24": -0.15, "C26": -0.1, "C28": -0.1, "C30": -0.11, "C32": 0.05, "C35": 0.05, "C38": -0.11}, "work_function_eV": {"the_layer_alone": 5.28, "with_it": 3.92}, "wavenumbers_cm-1": "38 43 56 57 76 77 97 101 133 136 155 163 176 178 196 206 226 254 265 270 342 351 365 370 382 400 409 432 451 460 483 519 559 569 577 610 639 730 781 786 797 816 830 841 844 857 860 862 874 890 918 925 942 947 986 994 998 1005 1020 1029 1048 1057 1065 1095 1103 1122 1132 1149 1158 1210 1220 1223 1236 1268 1272 1296 1308 1313 1342 1347 1348 1362 1381 1388 1394 1400 1410 1416 1419 1427 1433 1437 1444 1453 1454 2367 2901 2911 2914 2934 2940 2946 2963 2970 2999 3003 3004 3018 3021 3023 3026 3060 3063 3070 3083 3085 3087", "to_the_nearest_spectators_Å": ["H5–H(l) 2.36", "H3–H(l) 2.38", "H25–H(l) 2.41"], "structure_Å": "Ru1 0.00 0.00 4.09; C2 2.51 -1.45 2.86; H3 3.43 -0.94 2.52; H4 2.53 -1.48 3.96; H5 2.55 -2.49 2.49; C6 1.28 -0.73 2.33; C7 -0.01 -1.40 2.29; H8 -0.04 -2.48 2.46; C9 -1.29 -0.69 2.31; H10 -2.17 -1.28 2.57; C11 -1.29 0.75 2.58; C12 -2.59 1.50 2.81; H13 -3.05 1.80 1.80; C14 -2.42 2.84 3.51; H15 -3.40 3.35 3.56; H16 -1.75 3.52 2.96; H17 -2.04 2.71 4.53; C18 -3.69 0.65 3.44; H19 -3.40 0.32 4.45; H20 -3.94 -0.23 2.84; H21 -4.61 1.25 3.52; C22 -0.04 1.47 2.30; H23 0.03 2.52 2.57; C24 1.21 0.72 2.30; H25 2.13 1.28 2.47; C26 -0.22 1.00 5.97; H27 -0.68 1.98 6.06; C28 -0.99 -0.20 5.98; H29 -2.08 -0.18 6.07; C30 -0.24 -1.40 5.70; H31 -0.83 -2.30 5.50; C32 1.10 -1.63 6.37; H33 0.94 -2.01 7.39; H34 1.64 -2.42 5.83; C35 1.93 -0.33 6.38; H36 2.90 -0.47 5.88; H37 2.18 -0.03 7.42; C38 1.18 0.81 5.71; H39 1.77 1.71 5.51; Ru(s) 1.41 -0.81 -0.01; Ru(s) -1.33 -0.81 -0.01; Ru(s) -2.68 1.55 -0.09; Ru(s) 0.05 1.56 -0.01; H(l) 1.42 -3.93 1.01; H(l) 4.12 0.76 1.01; H(l) 2.75 3.10 1.02"}, "run_times": ["a search for a fragment's layers with the learned potential PET-MAD (138 atoms): 2,236 s on 16 vCPUs (AMD EPYC).", "anneals by molecular dynamics, and relaxations with a learned potential, and not DFT (116 atoms): 110 s on one shared H100.", "relaxations with a learned potential, and not DFT, 2 runs (116 to 155 atoms): 1 to 2 s each on one shared H100.", "rev-vdW-DF2 relaxation of a slab in our DFT code, 12 runs (116 to 155 atoms): 65 to 3,743 s each on 16 vCPUs (AMD EPYC, Intel Xeon).", "rev-vdW-DF2 single point on a slab in our DFT code, with a search for lower electronic states, 4 runs (116 to 155 atoms): 39 to 1,564 s each on 16 vCPUs (AMD EPYC, Intel Xeon).", "a search for a fragment's poses with the learned potential PET-MAD (139 atoms): 688 s on 16 vCPUs (AMD EPYC).", "a search for a fragment's poses among spectators with the learned potential PET-MAD (155 atoms): 618 s on 16 vCPUs (AMD EPYC).", "r²SCAN+rVV10 single point on a slab in our DFT code, with a search for lower electronic states, 2 runs (116 to 155 atoms): 326 to 575 s each on 16 vCPUs (AMD EPYC).", "optB88-vdW single point on a slab in our DFT code, with a search for lower electronic states, 2 runs (116 to 155 atoms): 128 to 182 s each on 16 vCPUs (AMD EPYC).", "RPBE single point on a slab in our DFT code, with a search for lower electronic states, 2 runs (116 to 155 atoms): 71 to 116 s each on 16 vCPUs (AMD EPYC).", "rev-vdW-DF2 force constants of an adsorbate by finite differences in our DFT code, 7 runs (155 atoms): 1,599 to 5,411 s each on 16 vCPUs (AMD EPYC, Intel Xeon)."]}